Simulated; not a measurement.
{"formula": "MgSiO3", "space_group": "R-3", "property": "relaxed structure and ground state", "method": {"name": "PBE", "program": "dft", "in_general": "The crystal is relaxed with density functional theory in a plane-wave PAW code, using PBE, a GGA functional, with spin. DFT starts from a learned potential's guess (PET-MAD or PET-OMat) where that lies near the starting structure, and from the starting structure too where the guess goes far. A few collinear magnetic orders are tried wherever a moment survives, and the relaxation keeps the starting symmetry unless such an order lowers it. All this is at 0 K, for perfectly ordered crystals, without zero-point energy, spin–orbit coupling, a Hubbard U or long-range dispersion forces."}, "values": {"volume_Å3_per_atom": 9.06, "density_g_per_cm3": 3.68, "formation_energy_eV_per_atom": -2.683, "band_gap_eV": 5.8, "least_direct_gap_eV": 5.93, "magnetic_order": "none"}, "structure": {"cell": {"a": 4.783, "c": 13.723}, "sites": [["Mg", "6c", 0, 0, 0.1392], ["Si", "6c", 0, 0, 0.342], ["O", "18f", 0.0113, 0.3814, 0.9265]], "relaxed_in": "PBE", "starting_structure": "a calculated one from the Materials Project", "before_relaxation": {"space_group": "R-3", "cell": {"a": 4.787, "c": 13.729}, "sites": [["Mg", "6c", 0, 0, 0.1396], ["Si", "6c", 0, 0, 0.3421], ["O", "18f", 0.0114, 0.3815, 0.9265]]}}, "notes_on_the_results": {"notes": ["Relaxed MgSiO₃: space group R-3, 10 atoms in the primitive cell, 9.06 Å³ per atom, 3.68 g/cm³", "Neighbours: Mg has 6 O (3 at 2.01 and 3 at 2.21 Å) [MgO₆ octahedron, angles 70 to 101°]. Si has 6 O (3 at 1.78 and 3 at 1.84 Å) [SiO₆ octahedron, angles 80 to 97°]. O has 2 Si at 1.78 and 1.84 Å and 2 Mg at 2.01 and 2.21 Å. The shortest Si–Si distance is 2.77 Å, Mg–Si 2.78 Å and Mg–Mg 2.86 Å.", "Formation energy: −2.683 eV per atom, from hcp Mg (space group P6_3/mmc), Si (space group Fd-3m) and O₂ molecules.", "Magnetism: no moments survive from a start with parallel spins.", "Band gap (PBE): 5.80 eV, indirect, from a point near k = (0.12, 0.16, 0.06) to Γ. The least direct gap is 5.93 eV, at Γ. Here k is in the reciprocal axes of the conventional cell."]}, "run_times": {"this_calculation": ["PBE single point, 2 runs (10 atoms): 5 s (100 k-points, spin-polarised) and 9 s (448 k-points) on 4 vCPUs (Intel Xeon).", "PBE relaxation (10 atoms, 100 k-points, 7 steps): 10 s on 4 vCPUs (Intel Xeon).", "PBE single point with band energies, 3 runs (10 atoms, 100 k-points): from 2 s (bands at 42 k-points) to 5 s (bands at 139 k-points) on 4 vCPUs (AMD EPYC), summing to 9 s.", "Together these used 2.2 vCPU-minutes."]}}